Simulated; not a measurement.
{"formula": "ScTaO4", "space_group": "Pnc2", "property": "band gap under pressure", "method": {"name": "r²SCAN, from cells of slightly less and more volume with the shape and atoms relaxed, at 0 K", "program": "dft", "known_error": "In our tests of r²SCAN on nine mostly stiff crystals without moments, the gap's dE/d ln V was on average 1.0 eV from the measured one and its dE/dP 7 meV per GPa, though a soft crystal's error per GPa can be many times that."}, "notes": ["The slopes leave out spin–orbit coupling, which can change them.", "The remaining notes are on the crystal's structure and ground state.", "In a wide-gap oxide of Ti, V, Nb, Ta, Mo or W, the gap in r²SCAN is typically 0 to 15% below the measured edge of absorption, by our tests."], "caution": "Some of these results are doubtful; see the notes after them.", "structure": {"cell": {"a": 5.141, "b": 4.781, "c": 5.686}, "sites": [["Sc", "2a", 0, 0, 0], ["Ta", "2b", 0.5, 0, 0.354], ["O", "4c", 0.1862, 0.212, 0.2857], ["O", "4c", 0.342, 0.738, 0.5638]], "relaxed_in": "r²SCAN", "starting_structure": "a calculated one from the Alexandria database"}, "values": {"gap_slope_with_pressure_meV_per_GPa": 2.7, "gap_slope_with_log_volume_eV": -0.5, "least_direct_gap_slope_with_log_volume_eV": -0.5, "hydrostatic_bulk_modulus_GPa": 185}, "ground_state": {"method": "r²SCAN", "program": "dft", "energy_above_hull_meV_per_atom": 17, "band_gap_eV": 4.15, "band_gap_with_spin_orbit_eV": 4.13, "magnetic_order": "none"}, "notes_on_the_results": {"notes": ["With 2% less and more volume (steps of 0.02 in ln V), and the shape and atoms relaxed, the pressure changes by +3.81 and −3.57 GPa, which is a bulk modulus of 185 GPa. Each 1% of volume changes a by 0.36%, b by 0.21% and c by 0.43%.", "The r²SCAN gap changes by +13 meV when squeezed and by −7 meV when stretched, so dE/d ln V is −0.50 eV and dE/dP is 2.7 meV per GPa. The two sides differ, so that slope is rough.", "The gap stays direct, so the least direct gap has nearly the same slope.", "A slope of under 1 eV in the volume is within the method's error, so even its sign is unsure.", "The remaining notes are on the crystal's structure and ground state.", "The crystal lies 17 meV per atom above another structure of this formula, one from the Materials Project in space group P2/c."]}, "run_times": {"this_property": ["r²SCAN relaxation in a fixed cell, 8 runs (12 atoms, 256 k-points): from 8 s (1 step) to 18 s (4 steps) on 16 vCPUs (AMD EPYC), summing to 2.0 min.", "r²SCAN single point with band energies, 3 runs (12 atoms, 72 k-points): from 8 s (bands at 35 k-points) to 18 s (bands at 72 k-points) on 4 vCPUs (AMD EPYC), summing to 40 s.", "Together these used 35 vCPU-minutes."]}}